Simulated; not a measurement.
{"formula": "ThCu2P2", "space_group": "P-3m1", "property": "effective masses", "method": {"name": "r²SCAN without spin–orbit coupling or phonons, as the bare bands' conductivity masses, averaged over each edge's carriers at 300 K", "program": "The DFT code and BoltzTraP2 26.3.1", "known_error": "We have no test on the bands of thorium, whose masses depend strongly on the functional."}, "notes": ["A carrier's mass is the harmonic mean over directions.", "The distance to the next band is the least at one k-point, among the states within 0.1 eV of the edge.", "Spin–orbit coupling splits a degenerate valence top, and can make the holes' density-of-states mass lighter.", "In reality an actinide's 5f bands are much changed by spin–orbit coupling and by correlation, which are left out, so the figures for any edge that is made of them are only a rough guide.", "The remaining notes are on the crystal's structure and ground state.", "A real form can lie above another if it is made at high pressure or temperature. DFT can also misrank two forms, as r²SCAN puts rutile above anatase, and hcp Co above bcc."], "caution": "The crystal's structure or ground state is in some doubt; see the notes after the results.", "structure": {"cell": {"a": 4.008, "c": 6.491}, "sites": [["Th", "1a", 0, 0, 0], ["Cu", "2d", "1/3", "2/3", 0.3642], ["P", "2d", "1/3", "2/3", 0.7312]], "relaxed_in": "r²SCAN", "starting_structure": "a measured one from the Crystallography Open Database"}, "values": {"electron_mass_mₑ": 0.29, "electron_masses_by_direction_mₑ": {"in the ab plane": 0.45, "along c": 0.17}, "electron_density_of_states_mass_mₑ": 0.97, "effective_density_of_conduction_states_at_300_K_per_cm3": 2.4e+19, "conduction_bottom_at": "L", "distance_to_the_next_conduction_band_eV": 1.37, "hole_mass_mₑ": 0.4, "hole_masses_by_direction_mₑ": {"in the ab plane": 0.32, "along c": 0.76}, "hole_density_of_states_mass_mₑ": 0.87, "effective_density_of_valence_states_at_300_K_per_cm3": 2e+19, "valence_top_at": "Γ", "distance_to_the_next_valence_band_eV": 0.0}, "ground_state": {"method": "r²SCAN", "program": "dft", "energy_above_hull_meV_per_atom": 27, "magnetic_order": "none"}, "notes_on_the_results": {"notes": ["Two bands meet at the valence top.", "The remaining notes are on the crystal's structure and ground state.", "The crystal lies 27 meV per atom above another structure of this formula, one from Alexandria in space group Pnma.", "In r²SCAN, a gap as narrow as this crystal's is often half the real one, or less."]}, "run_times": {"this_property": ["r²SCAN single point with band energies, 5 runs (5 atoms, 288 k-points): from 12 s (bands at 80 k-points) to 21 s (bands at 250 k-points) on 4 vCPUs (AMD EPYC), summing to 75 s.", "BoltzTraP2, band interpolation and Boltzmann transport (5 atoms, 4 bands, 516 irreducible k-points): 12 s on 4 vCPUs (AMD EPYC).", "Together these used 5.8 vCPU-minutes."]}}